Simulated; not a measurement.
{"formula": "La5YMg6", "space_group": "Cmmm", "property": "electric field gradients and quadrupole couplings", "method": {"name": "r²SCAN", "program": "dft", "known_error": "In our tests on 74 crystals, none a known magnet or with a U, 83 quadrupole couplings lay typically 10% from the measured ones, but small ones can be far off, and in four salts with nearly degenerate d orbitals Fe's Mössbauer splittings were mostly 1.6 to 3 times too large."}, "notes": ["The gradients are for atoms at rest. Vzz is the tensor's principal value of largest size. A coupling is the size of eQVzz/h, for the isotope's tabulated quadrupole moment Q (Stone, IAEA, INDC(NDS)-0833, 2021). A site's number counts its element's sites in the structure's order.", "The gradients are those of the magnetic state, whose order, uneven filling of the orbitals or slight distortion can give a site a gradient or an asymmetry that the structure's symmetry forbids. Where it makes a site's atoms differ, the largest is given. An NQR line leaves out the hyperfine field of that order, which would split it."], "caution": "Some of these results are doubtful; see the notes after them.", "values": {"sites": {"La1": {"Vzz_1e21_V_per_m2": -1.42, "asymmetry": 0.12, "Vzz_axis": "along c", "isotope": "139La", "quadrupole_coupling_size_MHz": 7.08, "highest_NQR_line_MHz": 1.51}, "La2": {"Vzz_1e21_V_per_m2": -1.99, "asymmetry": 0.05, "Vzz_axis": "along c", "isotope": "139La", "quadrupole_coupling_size_MHz": 9.9, "highest_NQR_line_MHz": 2.12}, "La3": {"Vzz_1e21_V_per_m2": 0.71, "asymmetry": 0.02, "Vzz_axis": "along c", "isotope": "139La", "quadrupole_coupling_size_MHz": 3.55, "highest_NQR_line_MHz": 0.761}, "Y": {"Vzz_1e21_V_per_m2": 0.27, "asymmetry": 0.97}, "Mg1": {"Vzz_1e21_V_per_m2": -0.29, "asymmetry": 0.44, "isotope": "25Mg", "quadrupole_coupling_size_MHz": 1.4, "highest_NQR_line_MHz": 0.404}, "Mg2": {"Vzz_1e21_V_per_m2": -0.26, "asymmetry": 0.05, "isotope": "25Mg", "quadrupole_coupling_size_MHz": 1.26, "highest_NQR_line_MHz": 0.376}}}, "structure": {"cell": {"a": 5.567, "b": 16.724, "c": 7.961}, "sites": [["La", "2a", 0, 0, 0], ["La", "4i", 0, 0.3288, 0], ["La", "4j", 0, 0.3343, 0.5], ["Y", "2d", 0, 0, 0.5], ["Mg", "4l", 0, 0.5, 0.2558], ["Mg", "8n", 0, 0.1629, 0.2562]], "relaxed_in": "r²SCAN", "starting_structure": "a calculated one from the Alexandria database"}, "ground_state": {"method": "r²SCAN", "program": "dft", "energy_above_hull_meV_per_atom": 4, "magnetic_order": "ferrimagnetic", "kind_of_order_is_decided_in_this_method": false}, "notes_on_the_results": {"notes": ["At La3, a coarser mesh of k-points changes the gradient by 8%.", "At Y, Mg1 and Mg2, a coarser mesh of k-points may change the gradient by up to a quarter, or by 0.04 × 10²¹ V/m² where it is small.", "Where the asymmetry is near 1, Vzz's sign and axis say little.", "The remaining notes are on the crystal's structure and ground state.", "The magnetic order is undecided, since the lowest states are too close to rank with confidence. DFT often gives a metal weak moments that the real one lacks, so this one's may not be real."]}, "run_times": {"this_property": ["r²SCAN single point with electric field gradients, 2 runs (12 atoms, spin-polarised): 46 s (540 k-points) and 70 s (300 k-points) on 16 vCPUs (AMD EPYC)."]}}